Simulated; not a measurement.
{"formula": "Ce4NS3Cl3", "space_group": "Cmc2_1", "property": "Bader charges", "method": {"name": "r²SCAN, with Bader's analysis of the density", "program": "our DFT code", "known_error": "In our tests on over 100 crystals, our DFT code's and VASP's mean charges of an element differed by 0.01 e in the median, and by about 0.3 e at most, in perchlorates, where our DFT code's match a calculation with all the electrons."}, "notes": ["A Bader charge is not an oxidation state: in a salt it's usually smaller, and in an alloy it also counts how the atoms share the space.", "Our own script averages the atoms' charges, and gives any maximum of the density on a bond between two like atoms of a non-metal or metalloid to those atoms.", "The remaining notes are on the crystal's structure and ground state.", "r²SCAN leaves the 4f electron of trivalent Ce at the Fermi level, which can make an insulator a metal. A partly filled 4f shell has several states in r²SCAN, and a calculation can end in one that is up to 0.1 eV per atom above the lowest.", "r²SCAN can choose the wrong magnetic order, or give one to a crystal that really has none."], "caution": "Some of these results are doubtful; see the notes after them.", "structure": {"cell": {"a": 9.366, "b": 16.211, "c": 6.947}, "sites": [["Ce", "4a", 0, 0.1597, 0], ["Ce", "4a", 0, 0.2983, 0.4571], ["Ce", "8b", 0.1993, 0.1021, 0.4578], ["N", "4a", 0, 0.1668, 0.3437], ["S", "4a", 0, 0.0285, 0.7285], ["S", "8b", 0.2004, 0.2333, 0.7422], ["Cl", "4a", 0, 0.3721, 0.0707], ["Cl", "8b", 0.1966, 0.4344, 0.5655]], "relaxed_in": "r²SCAN", "starting_structure": "a calculated one from the Materials Project"}, "values": {"mean_charges_e": null}, "ground_state": {"method": "r²SCAN", "program": "our DFT code", "energy_above_hull_meV_per_atom": 0, "magnetic_order": "ferrimagnetic"}, "notes_on_the_results": {"notes": ["A run for this analysis departs from the ground state's: a moment differs by 1.90 μB. So one of the two isn't converged, or they are in different states. For that reason its figures, which follow, don't count as the crystal's values.", "Bader charges, in e, as each element's mean: Ce +1.94, N −1.63, S −1.27 and Cl −0.78.", "The atoms' regions have mean volumes, in Å³, of: Ce 19.9, N 14.0, S 27.4 and Cl 29.2.", "The remaining notes are on the crystal's structure and ground state.", "The crystal's relaxation began in space group P6_3mc with 22 atoms in the primitive cell, and didn't keep that symmetry.", "Beside the open 4f shell of trivalent Ce, the gap in r²SCAN usually opens at the 4f levels, and one of this size was typically a third of HSE06's in our tests."]}, "run_times": {"this_property": ["Our DFT code, r²SCAN single point with Bader charges (22 atoms, 96 k-points, spin-polarised): 87 min on 16 vCPUs (AMD EPYC)."]}}